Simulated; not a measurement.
{"film": "amorphous In–Ga–Zn oxide (In:Ga:Zn = 3:2:1)", "defect": "one added H", "series": "Added H atoms in amorphous In–Ga–Zn oxide (In:Ga:Zn = 3:2:1), from site to site", "method": "Plane-wave PAW DFT in our DFT code, at the one k-point (¼, ¼, ¼) and at the film's own fixed lattice. r²SCAN found the structures, with the middle of a smooth cutoff at 330 eV in the searches and then at 540 eV. HSE06, DD-PBE0 and HISS are single points at those structures, at 510 eV. DD-PBE0 has 1/ε∞ = 0.267 of exact exchange, by the film's calculated ε∞, and HISS is a double range-separated hybrid. An even number of electrons was relaxed without spin, and then tested for a lower magnetic state in r²SCAN, but in the hybrids only at saddles with a narrow gap. \"HSE06, relaxed\" is no single point, but has each structure converged again in HSE06. At each charge DFT relaxed starting structures about the site, and for a full shell that stayed there a learned potential proposed more. The lowest form at the site was taken, which needn't be the lowest in the cell. Where hops were searched, it then settled, step by step, into any lower minimum that it reaches with its electrons kept, either over less than 0.2 eV or, if that minimum is no hop away, by a way no higher than its lowest hop. Values are for the settled form unless they say otherwise. H was searched throughout one sphere, of radius 3.5 Å about an O, so its forms lie at different places. At +1 it's a hydroxyl. At −1 it was searched as H⁻ on metal, and separately as a hydroxyl beside two electrons that metals trap within 4.2 Å of the H, and a level takes the lower of those in each method unless it says otherwise. That second search mostly began by drawing two metals together as the O between them made way. It had no learned potential, hops or settling, so how fast its form arises is unknown, and charge 0 wasn't started from it. A formation energy has the Fermi level at the conduction edge, counts O from ½O₂ and H from ½H₂ at rest, and has Kumagai and Oba's correction for a charge's images. A level (q/q′) is the Fermi level at which those charges tie. Levels are counted from the same method's conduction edge in the perfect cell, with its atoms at rest, so a negative one is in the gap and a positive one in the band. That edge is at Γ, from a 2×2×2 mesh. Electrons that spread over more than a quarter of the atoms are the band's, and give no value. Atoms' shares and charges, lengths and harmonic wavenumbers are r²SCAN's. A free energy adds the ideal gas and three modes for each atom that comes or goes, and no other change in the film's vibrations or edges. To see whether the glass itself had relaxed, each full shell's form was undone, with any missing O put back in the best of up to 25 holes. A form one hop away wasn't, and may include such a gain. It's the end of one of the lowest few hops, and others may end lower. In, Ga and Zn count as bonded to O within 2.65, 2.35 and 2.5 Å, and to H within 2.45, 2.2 and 2.25. A bond to O is broken or made if it passes that by 0.15 Å on both sides. Coordinates are in Å from the O, the vacant site, the H or the middle of two H.", "film's_making": "The film is modelled by 8 cubic, periodic and stoichiometric cells of 174 atoms, with no surface and no hydrogen of their own. A learned potential cooled each from a melt, at 10 K/ps from 1,900 to 700 K, at no pressure. r²SCAN relaxed the cells to zero pressure, though a cube keeps a shear stress of about 1 GPa, and aged them: it put a vacancy (neutral, and +2) or a proton at each O, or a hydride beside each metal atom, relaxed, undid that and relaxed again, and kept any form that was over 0.04 eV lower with no O–O or metal–metal bond. A wider search can still find lower ones. A sputtered or ALD film isn't made so, and its structure may differ.", "known_errors": "At 34 sites r²SCAN's search was repeated with twice the effort and another seed. Of their 60 forms, 49 kept their energy within 0.05 eV. Seven came out lower, by up to 0.4 eV (about 30% of r²SCAN's gap), and four higher, by up to 0.75. Forms in five compositions were relaxed again in cells eight times as large, in r²SCAN at the lower cutoff and with no new search. Some bare vacancies then gave their electrons to the band, and fell by 0.4 to 1.5 eV (30% of r²SCAN's gap or more), so the small cell can hold forms that a film wouldn't. They were all three neutral ones whose filled level lay within 0.3 eV of the conduction edge, three of 13 from there to 0.7, and seven of nine at +1 within 0.6, but none of 13 deeper forms. With electrons kept at the defect, 39 levels moved by 0.05 eV (root mean square; 4% of that gap), and 81 formation energies by 0.06, but 20 others, in which more than five atoms move over 0.5 Å, by 0.18 (15%). At the same structures, 16 r²SCAN levels differed in VASP by 0.04 eV, and 40 formation energies by 0.07 (root mean squares; 3 and 5% of the gap). From each method's conduction edge, 29 levels lay on average 0.57 eV higher in r²SCAN than in the RPA with G₀W₀'s edge, and 0.40 higher in HSE06 (19 and 14% of G₀W₀'s gap). DD-PBE0's and HISS's differed from the RPA's by 2 and 5% of it (root mean squares), though their gaps are 17% wider. Those tests were made before the hydroxyl was searched at −1. With about twice the starts its energy stayed within 0.05 eV at 17 of 24 sites, fell at six, by up to 0.3 eV (about 25% of r²SCAN's gap), and rose at one, by 0.4. A site then also starts from the whole cell's other minima, which lowered about one in eight, by a median of 0.3 eV and up to 1.2. Others may be missed by as much. In cells eight times as large, 20 forms with two electrons trapped beside one H were relaxed again too. Five of the nine whose filled level lay over r²SCAN's conduction edge or within 0.3 eV of it gave them to the band, but none of 11 deeper ones. With their electrons kept, their levels moved by 0.05 eV (root mean square; 3% of r²SCAN's gap). With the hydroxyl, 13 r²SCAN levels differed in VASP by 0.02 eV (2% of the gap), and 11 lay on average 0.57 eV over the RPA's, HSE06's 0.36 over, DD-PBE0's 0.04 under and HISS's 0.06 over (19, 12, 1 and 2% of G₀W₀'s gap). The correction for images puts its whole charge at the H, which by a model of two point charges lowers its level by about 0.02 eV.", "lab_check": "We found no measured thermodynamic level or formation energy of this defect in an amorphous film, so those and their trends with composition are unchecked. r²SCAN and HSE06 make H a shallow donor in crystalline ZnO, In₂O₃ and β-Ga₂O₃, as H or muonium is observed to be, while DD-PBE0 and HISS put its (+1/−1) level 0.3 eV under β-Ga₂O₃'s conduction edge. In dense amorphous InGaZnO₄ each method makes the lowest H⁺ stabler than the lowest H⁻ up to the conduction edge, in all eight cells, and in HSE06 no neutral atom was stable at any of 58 sites, as measured carriers and muons imply. A hydroxyl beside two trapped electrons, which was searched after that check, is stabler than the cell's lowest H⁺ at the edge in one of them in DD-PBE0 and HISS, and in none in r²SCAN or HSE06. With no bar set, H⁻'s filled level there (at the 50 or so sites where it stood out from the valence band) was on average 27% shallower in HSE06 than a measured state that grows with H but may be OH's, and 3 to 6% deeper in HISS and DD-PBE0. Five of hydrogen's harmonic wavenumbers in crystalline ZnO and In₂O₃ were 5.3% from measured ones in r²SCAN (root mean square, with the stretches' anharmonicity taken out), which just misses our bar of 5%. HSE06's gap of amorphous InGaZnO₄ is 21% under measured ones, and DD-PBE0's and HISS's are 8 to 9% over.", "cell": {"atoms": "In36 Ga24 Zn12 O102", "side_Å": 13.08, "film's_density_g/cm³": 6.15}, "site": "cell 8, site 126, an O that was chosen at random, apart from its cell's others", "cell's_gap_eV": {"r²SCAN": 1.42, "HSE06": 2.54, "DD-PBE0": 3.39, "HISS": 3.45, "HSE06, relaxed": 2.6}, "calculated_static_permittivity_in_the_correction": 14.0, "charges": [{"charge": "+1", "starting_structures": "60, of which 7 went to another place or bonding", "hydrogen_is": "a hydroxyl", "hydrogen": [{"nearest_O_Å": 0.981, "next_O_Å": 1.98, "between_those_O_Å": 2.82, "nearest_O's_metals": "In at 2.26 Å (6 O), In at 2.28 Å (7 O), In at 2.39 Å (6 O), In at 2.54 Å (6 O)", "Bader_charge_e": 0.6}], "from_the_chosen_site_Å": 3.75, "film's_change": {"furthest_move": "Ga by 1.12 Å", "move_over_0.5_Å": "1 Ga, 1 In and 1 O", "bonds_broken": "2 In–O and 1 Ga–O", "bonds_made": "2 In–O and 1 Ga–O"}, "atoms_within_3.5_Å_xyz": "H 0.00 0.00 0.00; O -0.93 -0.14 -0.29; O 1.88 -0.27 -0.56; O 0.10 -0.68 2.49; In -0.36 1.75 -1.89; In -0.66 -1.86 -1.77; In -1.69 -1.35 1.63; Ga 2.00 -1.93 0.24; O 0.47 -2.74 -0.26; O 1.24 2.52 -0.80; O -0.24 0.01 -2.91; In -2.68 1.28 -0.11; Zn 2.76 1.40 -0.29; O -2.33 0.73 1.92; O -1.28 2.94 -0.28; Ga 0.53 3.35 0.68; O -2.08 -2.76 0.13", "H's_wavenumbers_cm⁻¹": [3461, 996, 732], "formation_energy_eV": {"r²SCAN": -1.04, "HSE06": -0.84, "DD-PBE0": -0.48, "HISS": -0.49, "HSE06, relaxed": -0.8}, "of_which_the_images'_correction_in_r²SCAN_eV": 0.11}, {"charge": "0", "searched_without": "any start from the hydroxyl beside trapped electrons, which with one electron may be a form too, and the lowest", "starting_structures": "2, of which 2 gave electrons to the conduction band", "no_form": "r²SCAN found none here, and the hybrids weren't tried."}, {"charge": "−1", "searched_as": "H⁻ on metal", "starting_structures": "45, of which 8 went to another place or bonding and 8 gave electrons to the conduction band", "hydrogen_is": "H on metal", "hydrogen": [{"nearest_O_Å": 2.47, "its_metals": "In at 1.84 Å (5 O), In at 1.93 Å (5 O)", "Bader_charge_e": -0.45}], "from_the_chosen_site_Å": 2.27, "film's_change": {"furthest_move": "In by 1.31 Å", "move_over_0.5_Å": "1 In, 2 Ga and 3 O", "bonds_broken": "3 In–O and 2 Ga–O", "bonds_made": "3 In–O and 2 Ga–O"}, "atoms_within_3.5_Å_xyz": "H 0.00 0.00 0.00; In 1.75 0.42 0.41; In -1.58 0.59 -0.94; O 1.83 -1.43 -0.84; O -0.20 0.32 2.50; O -0.67 -0.74 -2.38; O 0.93 2.47 -0.09; O -1.73 1.90 0.86; O -2.61 -0.61 0.47; Ga 0.34 -2.24 -1.84; O 1.86 -1.27 1.96; Ga -2.12 0.23 2.09; Ga -0.01 -1.50 2.74; Zn -1.94 -2.47 0.60; O -0.53 1.87 -2.56; O -0.22 -2.88 1.47; Ga -0.23 3.08 1.34", "H's_wavenumbers_cm⁻¹": [1595, 854, 764], "highest_filled_Kohn–Sham_level_with_over_8%_on_H,_where_near_or_over_the_valence_edge_eV": {"r²SCAN": -1.32, "HSE06": -2.19, "DD-PBE0": -3.03, "HISS": -3.03, "HSE06, relaxed": -2.22}, "formation_energy_eV": {"r²SCAN": 1.39, "HSE06": 1.31, "DD-PBE0": 0.94, "HISS": 0.98, "HSE06, relaxed": 1.27}, "of_which_the_images'_correction_in_r²SCAN_eV": 0.08}, {"charge": "−1", "searched_as": "a hydroxyl beside two trapped electrons", "starting_structures": "97, of which 58 gave electrons to the conduction band, 10 trapped their charge elsewhere in the film and 6 went to another place or bonding. The structure given was relaxed from a minimum of another search in this cell", "hydrogen_is": "a hydroxyl", "hydrogen": [{"nearest_O_Å": 0.991, "next_O_Å": 1.87, "between_those_O_Å": 2.84, "nearest_O's_metals": "Ga at 1.90 Å (4 O), Zn at 2.08 Å (3 O), Zn at 2.23 Å (4 O)", "Bader_charge_e": 0.62}], "trapped_electrons": {"of_the_highest_filled_level": "In with 4 O has 18% (and gains 0.61 e), Zn with 3 O has 18% (and gains 0.42 e)", "closest_of_those_metals": "In–Zn at 2.72 Å, against 3.55 in the perfect film"}, "from_the_chosen_site_Å": 3.41, "film's_change": {"furthest_move": "O by 3.55 Å", "move_over_0.5_Å": "3 O and 1 Zn", "bonds_broken": "5 In–O and 1 Zn–O", "bonds_made": "5 In–O and 1 Zn–O"}, "atoms_within_3.5_Å_xyz": "H 0.00 0.00 0.00; O 0.96 -0.22 -0.11; O -1.87 -0.04 -0.02; Ga 1.12 -2.04 0.38; Zn 1.76 1.57 0.61; O 0.28 2.40 -0.33; In -1.28 1.72 -1.56; O -0.98 -0.03 -2.57; O -0.18 -2.71 -0.70; Zn 1.76 -0.63 -2.15; In -1.89 -1.65 -1.37; O -0.82 -0.64 2.74; O 2.55 -2.08 -0.88", "H's_wavenumbers_cm⁻¹": [3237, 1147, 918], "trapped_electrons'_Kohn–Sham_level_eV": {"r²SCAN": -0.79, "HSE06": -1.4, "DD-PBE0": -2.19, "HISS": -1.98, "HSE06, relaxed": -1.47}, "formation_energy_eV": {"r²SCAN": 0.84, "HSE06": 0.66, "DD-PBE0": 0.3, "HISS": 0.44, "HSE06, relaxed": 0.63}, "of_which_the_images'_correction_in_r²SCAN_eV": -0.03, "to_add_for_a_free_energy_eV": {"for its H, against 0.05 bar of H₂": {"100 °C": 0.45}}, "relaxed_at_+1,_in_r²SCAN_at_the_lower_cutoff": {"over_the_form_given_at_+1_eV": 1.98, "film's_furthest_atom_from_its_first_place_Å": 3.55}}], "level_(+1/−1)_from_the_conduction_edge_eV": {"r²SCAN": 0.94, "HSE06": 0.75, "DD-PBE0": 0.39, "HISS": 0.46, "HSE06, relaxed": 0.71}, "that_level_with_each_form_at_−1_eV": {"searched as H⁻ on metal": {"r²SCAN": 1.22, "HSE06": 1.08, "DD-PBE0": 0.71, "HISS": 0.73, "HSE06, relaxed": 1.04}, "searched as a hydroxyl beside two trapped electrons": {"r²SCAN": 0.94, "HSE06": 0.75, "DD-PBE0": 0.39, "HISS": 0.46, "HSE06, relaxed": 0.71}}, "stable_charge_at_the_conduction_edge,_before_any_hop": {"r²SCAN": "+1", "HSE06": "+1", "DD-PBE0": "+1", "HISS": "+1", "HSE06, relaxed": "+1"}, "those_methods_agree_on_it": true, "notes": ["At charge +1, it settled outside the places or the bonding that were searched, and the values are for where it went.", "In the first form at −1, the film doesn't go back once the defect is undone, but in r²SCAN stays 0.33 eV over where it began.", "In the second form at −1, the film doesn't go back once the defect is undone, but in r²SCAN stays 1.83 eV over where it began."], "note_on_the_runs": "A run of rough relaxations has up to four, with the time of all and the steps of the longest.", "run_times": ["rough r²SCAN relaxations of a search, in our DFT code, 61 runs (174 to 175 atoms): 76 to 2,612 s each on 4 vCPUs (AMD EPYC, Intel Xeon).", "relaxations with a learned potential, and not DFT, 2 runs (175 atoms): 5 to 6 s each on one shared H100.", "r²SCAN relaxation and single point, in our DFT code, 7 runs (174 to 175 atoms): 158 to 775 s each on 8 vCPUs (AMD EPYC, Intel Xeon).", "single points in HSE06, DD-PBE0, HISS, with the search for lower states, in our DFT code, 4 runs (174 to 175 atoms): 42 to 71 s each on one H100.", "HSE06 relaxation and single point, in our DFT code, 4 runs (174 to 175 atoms): 24 to 40 s each on one H100.", "r²SCAN force constants by finite differences, in our DFT code, 3 runs (175 atoms): 410 to 570 s each on 8 vCPUs (AMD EPYC, Intel Xeon).", "the molecule H₂ in each method, in our DFT code (2 atoms): 179 s on 8 vCPUs (AMD EPYC).", "single points in r²SCAN, HSE06, DD-PBE0, HISS, with the search for lower states, in our DFT code (174 atoms): 135 s on one H100.", "single points in HSE06, with the search for lower states, in our DFT code (174 atoms): 41 s on one H100."]}